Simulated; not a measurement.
{"formula": "Nb4VW5", "space_group": "P4/mmm", "property": "relaxed structure and formation energy", "method": {"name": "r²SCAN", "program": "our DFT code", "known_error": "On alloys and other crystals with few anions or none in our tests, it missed measured formation enthalpies by 0.05 eV per atom and volumes by 1.5% on average. Its competing phases and elements may have used any of our builds. Put on one zero, their energies agreed within 0.13 meV per atom in nine of ten, but about one magnetic run in fifty ended in another state."}, "notes": ["A learned potential took the relaxation's first steps, and DFT finished it. No distortion of lower symmetry was looked for, except any that an order of spins or orbitals brings, so the crystal may be unstable against one.", "The values with spin–orbit coupling rest on a further run, with no atom moved. All the others leave it out. In our tests on six compounds, our DFT code and VASP differed by 0.01 eV per atom on average in the coupling's effect on the formation energy.", "The hull is built from a list of measured and predicted phases of these elements, in the same method. Most of those were relaxed by a learned potential and then loosely by DFT, which in a few left the potential's cell as it was.", "In our tests the cohesive energies of 22 transition metals missed by 0.4 eV per atom on average, and a compound carries its elements' errors in proportion.", "The states at the Fermi level are averaged over about 0.1 eV.", "A label such as Nb1 counts that element's sites, in the structure's order.", "The formation energy is relative to bcc Nb, bcc V and bcc W.", "Our list of phases has no other structure of this formula, so none was compared."], "structure": {"cell": {"a": 3.199, "c": 15.981}, "sites": [["Nb", "2g", 0, 0, 0.1953], ["Nb", "2g", 0, 0, 0.3983], ["V", "1a", 0, 0, 0], ["W", "1d", 0.5, 0.5, 0.5], ["W", "2h", 0.5, 0.5, 0.0932], ["W", "2h", 0.5, 0.5, 0.2964]], "relaxed_in": "r²SCAN", "before_relaxation": {"source": "a calculated one from the Alexandria database", "space_group": "P4/mmm", "cell": {"a": 3.219, "c": 16.048}, "sites": [["Nb", "2g", 0, 0, 0.1951], ["Nb", "2g", 0, 0, 0.3982], ["V", "1a", 0, 0, 0], ["W", "1d", 0.5, 0.5, 0.5], ["W", "2h", 0.5, 0.5, 0.0931], ["W", "2h", 0.5, 0.5, 0.2963]]}}, "values": {"formation_energy_eV_per_atom": -0.02, "energy_above_hull_meV_per_atom": 48, "cohesive_energy_eV_per_atom": 7.04, "band_gap_eV": 0.0, "states_at_fermi_level_per_eV_per_atom": 0.66, "unenhanced_sommerfeld_coefficient_mJ_per_K2_per_mol_of_atoms": 1.55, "density_g_per_cm3": 13.63, "volume_Å3_per_atom": 16.35, "magnetic_order": "none", "formation_energy_with_spin_orbit_eV_per_atom": -0.009, "band_gap_with_spin_orbit_eV": 0.0, "states_at_fermi_level_with_spin_orbit_per_eV_per_atom": 0.66, "dimensions_of_bonding": 3, "is_polar": false, "nearest_neighbours_Å": {"V–W": 2.71, "Nb–W": 2.78}, "neighbours": {"Nb1": "8 W (4 at 2.78 and 4 at 2.79 Å), 1 V at 3.12 Å and 5 Nb (4 at 3.20 and 1 at 3.24 Å)", "Nb2": "8 W at 2.79 Å and 6 Nb (4 at 3.20, 1 at 3.24 and 1 at 3.25 Å)", "V": "8 W at 2.71 Å, 2 Nb at 3.12 Å and 4 V at 3.20 Å", "W1": "8 Nb at 2.79 Å and 6 W (4 at 3.20 and 2 at 3.25 Å)", "W2": "4 V at 2.71 Å, 4 Nb at 2.79 Å and 6 W (1 at 2.98, 4 at 3.20 and 1 at 3.25 Å)", "W3": "8 Nb (4 at 2.78 and 4 at 2.79 Å) and 6 W (4 at 3.20 and 2 at 3.25 Å)"}, "lowest_mixture_of_other_formulas": [{"formula": "NbW", "space_group": "Fd-3m", "share_of_atoms": 0.743, "formation_energy_eV_per_atom": -0.058, "structure_is_from": "OQMD"}, {"formula": "VW2", "space_group": "I4/mmm", "share_of_atoms": 0.171, "formation_energy_eV_per_atom": -0.096, "structure_is_from": "OQMD"}, {"formula": "Nb2V3W", "space_group": "R-3m", "share_of_atoms": 0.086, "formation_energy_eV_per_atom": -0.089, "structure_is_from": "Alexandria"}], "energy_above_that_mixture_meV_per_atom": 48}, "notes_on_the_results": {"notes": ["No lower state came from starting with parallel or opposed spins."]}, "run_times": {"relaxation_and_ground_state": ["The learned potential PET-OMat, first guess at the structure, which DFT may not use (10 atoms): 10 s on 4 vCPUs (AMD EPYC).", "Our DFT code, r²SCAN single point, 6 runs (10 atoms): from 11 s (256 k-points, light settings) to 23 s (256 k-points, spin-polarised, light settings) on 4 vCPUs (AMD EPYC), summing to 1.8 min.", "Our DFT code, r²SCAN single point, 4 runs (20 atoms, 128 k-points, spin-polarised, light settings): 15 to 19 s each on 16 vCPUs (AMD EPYC), summing to 66 s.", "Our DFT code, r²SCAN relaxation, 2 runs (10 atoms): 8 s (256 k-points, 5 steps) and 11 s (512 k-points, 4 steps) on 16 vCPUs (AMD EPYC).", "Our DFT code, r²SCAN single point with band energies (10 atoms, 288 k-points, bands at 162 k-points): 11 s on 16 vCPUs (AMD EPYC).", "Our DFT code, r²SCAN single point with density of states (10 atoms, 162 k-points, 1,296-point k-mesh for the density of states): 16 s on 4 vCPUs (AMD EPYC).", "Our DFT code, r²SCAN+SOC single point with density of states (10 atoms, 162 k-points, 1,296-point k-mesh for the density of states): 26 s on 16 vCPUs (Intel Xeon).", "Together these used 41 vCPU-minutes."]}}